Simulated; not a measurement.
{"material": "amorphous SiO₂/largely crystalline HfO₂ with an oxide layer of Dy, at 3.6×10¹⁴ cations/cm²", "family": "thinner and thicker dipole layers between amorphous silica and largely crystalline hafnia", "design": {"dopant": "Dy", "codopant": null, "share": 50, "cations": 4}, "added_cations_1e14_per_cm2": {"Dy": 3.63}, "method": "Learned potentials made this structure. NEP89 quenched the two films, and PET-MAD relaxed them, and then, with every mass set to 25 u, melted the middle of the stack at 5000 K, held it at 3200 K for 4.5 ps, cooled it to 1400 K in 9 ps and then to 100 K, and relaxed it. r²SCAN in our DFT code at 500 eV (PAW, Γ point, dipole correction) then relaxed it for up to 12 steps, towards 0.12 eV/Å. Atoms tagged 0 stayed where the potentials put them, and those tagged 2 moved as one body. The undoped stacks' and crystalline oxides' values were calculated beforehand in our DFT code, with the same PAW files. A threshold shift is the vacuum step of a blank, which is the same stack with a layer of HfO₂, less this stack's. The learned potential is poor for open 4f shells, so it melted Y in place of Dy, and only the DFT relaxation tells the two apart. There Dy is trivalent, with its 4f electrons held in the core, so their levels are left out of the gap. The blank's layer has as many cations as this one. What HSE06 adds to the blank is taken from a blank with eight. No cell was tested for whether bonds still join the silica to the hafnia.", "check_against_measurements": "At this dose the method failed its check. With La, Al and Y, mean shifts from the blank were 0.165 V off, where predicting no shift gives 0.166, though the three came out in the measured order. From the stack with no layer, which wasn't the check's zero, they were 0.05 V off. The measured values were interpolated or scaled from other doses, and the other elements and quantities are unchecked at this one. Measured with Dy alone, in other stacks: about −0.25 V from a 1 nm cap, of which an unknown share reached the interface (Van Elshocht et al., Journal of Vacuum Science and Technology B 27, 209, 2009).", "limits": "There is no silicon channel, gate metal or fixed charge, and the layer was put at the interface by hand. The potentials have no explicit long-range electrostatics. PET-MAD's energies favour large dipoles more than r²SCAN's do, so it probably exaggerates differences between layers. The slab's free faces can set its gap. The melt's height is fixed by an assumed volume for each oxide, which the added thickness mostly repeats.", "note": "This is one small glass. Its step scatters from glass to glass by 0.6 to 1.2 V, depending on the layer, so only the mean of many is a prediction. A state's shares are as our DFT code divides it among the atoms, and another division would give other shares.", "caution": "Some of these results are doubtful; see the notes after them.", "zero_of_the_shifts": "The blank only adds HfO₂ to HfO₂, which should shift nothing, yet its vacuum step lies 0.21 ± 0.05 V from that of the stack with no layer, for an unknown cause. So the zero of these shifts is unsure by about that much, and those from the blank were mostly more negative than the measured ones. This layer's mean shift is negative from the blank and positive from the stack with no layer, so the calculation doesn't show which way it moves a threshold.", "threshold_shift_of_all_cells_V": {"mean": -0.096, "standard_error": 0.072, "cells": 127, "mean_from_the_stack_with_no_layer": 0.116}, "r2SCAN": {"vacuum_step_hafnia_less_silica_eV": -1.282, "slab_gap_eV": 3.937, "highest_filled_state_shares": {"O": 0.95, "Si": 0.03, "Hf": 0.0, "Dy": 0.02}, "lowest_empty_state_shares": {"O": 0.39, "Si": 0.0, "Hf": 0.61, "Dy": 0.0}, "threshold_shift_V": 0.619, "largest_force_left_eV_per_angstrom": 0.102, "dopants": {"Dy": {"effective_coordination_number": 4.54, "oxygen_bond_angstrom": 2.212, "share_of_its_oxygens_on_Si": 0.59, "share_of_its_oxygens_on_Hf": 0.47}}, "Si_O_Si_bridges": 43, "oxygens_on_one_Si": 10, "O_O_bonds": 0}, "structure_from_the_learned_potentials": {"cell_angstrom": [10.5, 10.5, 28.0], "elements": "O O O O O O O O O Si O O Si Si O Si Si Si O O O O O O O Si O O O O O Si O O O O O O O O O O Si Si Si O Si O O O Si O O O Si Si O O Si Si Si O Si O Si Si O O Si O Si Si O Hf O O Hf Hf Hf O O Hf Hf O O O O Hf O O O O Hf Hf Hf Hf Hf O O O O Hf Hf O O O Hf O Hf O O O Hf Hf O O Hf O O Hf O Hf O O O Hf Hf O O O O O O Hf O O O O O O O O O O O Dy O O O O Dy O Dy Dy", "tags": "0110111011010100010100100010011100100001110011011111110100010000010011112111221212211112112211111122211222221222112122222212122111112212221211111111111111", "positions_angstrom": [[2.528, 2.356, 7.837], [5.264, 6.983, 13.954], [0.025, 8.683, 13.085], [9.384, 2.866, 5.565], [1.92, 0.435, 12.104], [2.59, 3.039, 11.954], [4.058, 8.71, 15.337], [5.701, 1.542, 8.223], [4.836, 2.019, 10.791], [2.404, 8.591, 9.614], [9.777, 0.232, 5.834], [2.614, 8.002, 11.092], [1.121, 2.605, 8.611], [9.295, 2.732, 13.198], [4.651, 5.591, 5.295], [5.046, 5.304, 8.449], [5.757, 1.38, 6.61], [10.125, 9.768, 9.735], [10.267, 6.33, 7.65], [8.345, 1.604, 12.528], [6.161, 8.542, 7.952], [0.676, 4.146, 8.455], [5.421, 9.367, 13.01], [8.3, 8.687, 6.283], [2.06, 7.514, 8.435], [2.782, 2.344, 6.219], [4.166, 1.926, 13.537], [6.246, 7.569, 5.509], [6.214, 5.723, 7.417], [9.463, 0.559, 10.461], [1.244, 9.746, 9.578], [8.718, 5.355, 11.44], [2.756, 3.814, 5.531], [6.211, 10.37, 6.135], [7.407, 2.34, 10.07], [10.495, 1.789, 7.77], [9.468, 9.701, 8.289], [2.093, 6.323, 6.126], [4.251, 1.66, 5.997], [3.887, 9.137, 9.12], [1.064, 2.14, 10.138], [5.893, 8.31, 10.698], [6.706, 8.83, 6.455], [8.045, 3.649, 6.151], [5.458, 8.55, 14.446], [4.834, 4.221, 12.251], [3.29, 5.213, 6.113], [9.664, 8.45, 10.556], [9.018, 4.047, 12.314], [4.807, 6.611, 9.396], [4.232, 2.737, 12.17], [5.533, 4.041, 9.307], [6.905, 0.076, 11.045], [7.205, 5.799, 11.374], [1.117, 7.121, 7.164], [8.072, 1.191, 11.005], [1.428, 1.684, 5.57], [7.371, 4.934, 5.323], [9.78, 4.975, 8.416], [1.458, 1.891, 11.686], [6.162, 5.963, 5.812], [6.855, 2.518, 6.174], [9.676, 9.382, 6.718], [8.59, 4.231, 7.591], [10.389, 1.69, 6.138], [5.213, 8.235, 9.213], [3.717, 4.89, 7.644], [0.492, 8.458, 6.473], [6.563, 9.259, 11.853], [9.322, 5.247, 9.934], [5.836, 2.454, 9.588], [9.412, 8.106, 12.122], [3.59, 9.096, 22.705], [3.631, 6.339, 15.21], [5.293, 0.37, 16.972], [8.458, 8.358, 17.711], [1.841, 2.695, 22.275], [1.841, 7.944, 22.273], [1.897, 1.512, 18.356], [7.092, 6.655, 22.641], [8.89, 0.31, 16.957], [3.59, 5.28, 21.174], [5.341, 7.943, 22.273], [2.266, 6.913, 13.885], [8.279, 3.178, 17.754], [2.671, 2.393, 16.614], [7.094, 5.895, 18.966], [0.094, 0.03, 21.174], [0.265, 7.877, 18.584], [9.338, 5.726, 16.6], [0.088, 3.846, 22.698], [5.34, 9.41, 20.885], [3.778, 9.495, 17.335], [5.23, 1.618, 18.586], [3.848, 4.013, 17.286], [8.977, 6.54, 18.438], [7.103, 9.742, 17.081], [0.232, 2.523, 17.728], [0.092, 6.656, 22.641], [3.592, 1.406, 22.647], [1.841, 4.159, 20.883], [10.416, 9.395, 17.324], [5.249, 6.739, 18.571], [8.843, 9.414, 20.881], [1.843, 1.433, 20.693], [8.844, 6.685, 20.687], [8.841, 2.693, 22.268], [0.092, 9.097, 22.699], [8.966, 1.589, 18.559], [7.088, 3.844, 22.694], [5.338, 1.431, 20.687], [7.092, 1.404, 22.638], [9.694, 3.739, 16.382], [1.785, 6.571, 18.549], [5.341, 6.682, 20.69], [6.741, 8.986, 15.276], [5.339, 2.694, 22.268], [8.84, 4.162, 20.88], [8.846, 1.434, 20.685], [0.09, 5.279, 21.173], [1.843, 6.681, 20.69], [7.091, 0.028, 21.172], [0.132, 0.31, 19.053], [3.591, 3.847, 22.701], [0.28, 8.429, 15.741], [7.09, 5.279, 21.173], [3.591, 0.029, 21.178], [0.122, 5.378, 19.049], [3.337, 7.922, 18.468], [5.549, 3.194, 17.484], [3.567, 5.385, 18.996], [3.656, 0.209, 19.01], [1.844, 9.408, 20.881], [8.842, 7.946, 22.269], [5.7, 8.543, 17.931], [3.591, 6.654, 22.645], [0.091, 1.405, 22.645], [5.338, 4.16, 20.878], [1.879, 10.277, 17.139], [7.091, 9.095, 22.698], [7.094, 0.543, 18.942], [4.875, 5.922, 16.827], [0.696, 4.273, 15.117], [3.641, 4.398, 15.177], [8.955, 2.84, 14.752], [2.348, 2.826, 14.509], [0.37, 2.325, 12.882], [3.463, 2.728, 18.916], [7.875, 8.563, 12.477], [2.076, 6.232, 16.595], [5.241, 6.157, 11.823], [9.545, 6.486, 12.334], [2.12, 8.971, 12.954], [0.333, 6.504, 14.86]]}, "structure_after_r2SCAN": {"cell_angstrom": [10.5, 10.5, 28.0], "elements": "O O O O O O O O O Si O O Si Si O Si Si Si O O O O O O O Si O O O O O Si O O O O O O O O O O Si Si Si O Si O O O Si O O O Si Si O O Si Si Si O Si O Si Si O O Si O Si Si O Hf O O Hf Hf Hf O O Hf Hf O O O O Hf O O O O Hf Hf Hf Hf Hf O O O O Hf Hf O O O Hf O Hf O O O Hf Hf O O Hf O O Hf O Hf O O O Hf Hf O O O O O O Hf O O O O O O O O O O O Dy O O O O Dy O Dy Dy", "tags": "0110111011010100010100100010011100100001110011011111110100010000010011112111221212211112112211111122211222221222112122222212122111112212221211111111111111", "positions_angstrom": [[2.528, 2.356, 7.837], [5.631, 7.141, 13.801], [0.13, 8.473, 13.13], [9.384, 2.866, 5.565], [1.905, 0.472, 12.138], [2.719, 3.015, 11.944], [4.457, 8.831, 15.237], [5.701, 1.542, 8.223], [4.945, 1.982, 10.761], [2.416, 8.641, 9.579], [9.777, 0.232, 5.834], [2.607, 8.139, 11.086], [1.121, 2.605, 8.611], [9.334, 2.789, 13.125], [4.651, 5.591, 5.295], [5.046, 5.304, 8.449], [5.757, 1.38, 6.61], [10.22, 9.836, 9.688], [10.267, 6.33, 7.65], [8.407, 1.594, 12.499], [6.161, 8.542, 7.952], [0.676, 4.146, 8.455], [5.662, 9.578, 12.93], [8.3, 8.687, 6.283], [2.06, 7.514, 8.435], [2.782, 2.344, 6.219], [4.373, 1.959, 13.494], [6.246, 7.569, 5.509], [6.214, 5.723, 7.417], [9.58, 0.636, 10.414], [1.323, 9.855, 9.441], [8.644, 5.368, 11.378], [2.756, 3.814, 5.531], [6.211, 10.37, 6.135], [7.49, 2.401, 10.024], [10.495, 1.789, 7.77], [9.468, 9.701, 8.289], [2.093, 6.323, 6.126], [4.251, 1.66, 5.997], [3.9, 9.151, 9.067], [1.149, 2.177, 10.137], [5.906, 8.348, 10.668], [6.706, 8.83, 6.455], [8.045, 3.649, 6.151], [5.824, 8.7, 14.301], [4.915, 4.24, 12.164], [3.29, 5.213, 6.113], [9.892, 8.507, 10.549], [8.881, 4.042, 12.233], [4.8, 6.622, 9.387], [4.374, 2.734, 12.11], [5.546, 4.038, 9.286], [7.057, 0.079, 10.834], [7.153, 5.872, 11.268], [1.117, 7.121, 7.164], [8.171, 1.24, 10.94], [1.428, 1.684, 5.57], [7.371, 4.934, 5.323], [9.78, 4.975, 8.416], [1.518, 1.94, 11.686], [6.162, 5.963, 5.812], [6.855, 2.518, 6.174], [9.676, 9.382, 6.718], [8.59, 4.231, 7.591], [10.389, 1.69, 6.138], [5.211, 8.244, 9.198], [3.717, 4.89, 7.644], [0.492, 8.458, 6.473], [6.702, 9.315, 11.715], [9.293, 5.245, 9.904], [5.91, 2.468, 9.556], [9.525, 8.064, 12.058], [4.154, 9.326, 22.505], [4.016, 6.523, 15.084], [5.834, 0.561, 16.768], [9.056, 8.555, 17.384], [2.405, 2.925, 22.075], [2.406, 8.174, 22.072], [2.432, 1.747, 18.192], [7.657, 6.885, 22.441], [9.442, 0.503, 16.716], [4.154, 5.51, 20.974], [5.905, 8.173, 22.073], [2.673, 6.932, 13.683], [8.76, 3.372, 17.706], [3.161, 2.631, 16.493], [7.648, 6.138, 18.763], [0.659, 0.26, 20.974], [0.833, 8.115, 18.31], [9.778, 5.928, 16.438], [0.653, 4.076, 22.498], [5.904, 9.64, 20.685], [4.317, 9.712, 17.167], [5.804, 1.809, 18.383], [4.416, 4.2, 17.114], [9.521, 6.795, 18.255], [7.645, 9.923, 16.844], [0.716, 2.707, 17.489], [0.656, 6.886, 22.441], [4.157, 1.636, 22.447], [2.406, 4.389, 20.683], [11.018, 9.628, 17.048], [5.797, 6.95, 18.366], [9.408, 9.644, 20.681], [2.408, 1.663, 20.493], [9.409, 6.915, 20.487], [9.405, 2.923, 22.068], [0.656, 9.328, 22.499], [9.508, 1.744, 18.366], [7.652, 4.074, 22.494], [5.902, 1.661, 20.487], [7.656, 1.634, 22.438], [10.052, 3.924, 16.231], [2.332, 6.784, 18.371], [5.905, 6.912, 20.489], [7.142, 9.113, 15.096], [5.904, 2.924, 22.068], [9.405, 4.393, 20.68], [9.411, 1.664, 20.485], [0.655, 5.509, 20.973], [2.408, 6.911, 20.49], [7.656, 0.258, 20.972], [0.689, 0.501, 18.84], [4.155, 4.077, 22.5], [1.121, 8.76, 15.44], [7.654, 5.51, 20.973], [4.155, 0.259, 20.978], [0.665, 5.62, 18.852], [3.887, 8.125, 18.269], [6.106, 3.359, 17.237], [4.116, 5.598, 18.805], [4.211, 0.438, 18.824], [2.408, 9.638, 20.681], [9.407, 8.176, 22.069], [6.269, 8.755, 17.768], [4.155, 6.884, 22.445], [0.656, 1.635, 22.444], [5.903, 4.391, 20.678], [2.448, 10.543, 16.97], [7.656, 9.326, 22.498], [7.655, 0.699, 18.732], [5.365, 6.121, 16.635], [1.013, 4.465, 14.936], [4.058, 4.581, 15.035], [9.158, 2.994, 14.701], [2.681, 3.056, 14.442], [0.405, 2.468, 12.78], [4.053, 2.939, 18.742], [8.015, 8.622, 12.333], [2.467, 6.419, 16.419], [5.195, 6.217, 11.78], [9.538, 6.452, 12.228], [2.196, 9.063, 13.034], [0.714, 6.685, 14.743]]}, "notes_on_the_results": {"known_limit": "Where our DFT code holds a lanthanide's 4f shell in the core, it uses pslibrary's PAW files with an added f projector. That projector was set by agreement with VASP, so a repeat in VASP isn't wholly independent. "}, "run_times": ["melt and quench of 2 cells with the learned potential PET-MAD, 64 runs (154 atoms): 2,453 to 8,651 s each on 4 vCPUs (AMD EPYC, Intel Xeon).", "r²SCAN relaxation in our DFT code, 128 runs (154 atoms): 119 to 1,497 s each on 16 vCPUs (AMD EPYC, Intel Xeon).", "HSE06 single point in our DFT code, 4 runs (154 atoms): 420 to 805 s each on 16 vCPUs (AMD EPYC, Intel Xeon)."]}